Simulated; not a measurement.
{"formula": "CuHg2AlTe4", "space_group": "Pmn2_1", "property": "point defect", "of": {"defect": "Al on Cu's site"}, "method": {"name": "HSE06 supercell at one k-point, with the atoms held where r²SCAN+rVV10 left them after a search in PBEsol, and corrected for its size", "program": "VASP 6.6.1, with our DFT code for the band gap and the permittivities, and pydefect 0.10.1 for the correction"}, "notes": ["Charges from +2 to 0 were calculated, in a supercell of 48 atoms whose images lie 10.6 Å apart. There, at one mean-value k-point, away from Γ, VASP relaxed eight defect structures with PBEsol, and then, with r²SCAN+rVV10, the best at each charge that the defect held. A relaxation stops, often at its first step in the second functional, once it is predicted to gain under 4 meV more in the first or 8 meV in the second, and that gain is counted. One that runs out of steps may have up to 50 meV left. The size correction (after Kumagai and Oba) uses a static permittivity of 13.6 to 15.5 by axis, from our DFT code's perturbation theory with r²SCAN. That functional gives this crystal a direct gap of only 0.54 eV, so the permittivity is a rough one, from a coarse k-mesh that avoids the points of high symmetry.", "Only the nearest neighbours are listed, so longer bonds may be left out.", "A shallow level's depth isn't the hybrid's own, since the model takes its mass and permittivity from the study in r²SCAN.", "The remaining notes are on the crystal's structure and ground state.", "The ground state's two gaps alone don't show whether spin–orbit coupling has inverted the bands.", "r²SCAN+rVV10 puts Cu's and Ag's filled d levels too high, so such a compound's gap is typically 0.6 to 1.1 eV too narrow, and can close.", "With spin–orbit coupling a gap in r²SCAN+rVV10 is usually too narrow, unless the bands are inverted, so it needn't be nearer the real one than the gap without."], "caution": "Some of these results are doubtful; see the notes after them.", "values": {"host_band_gap_eV": 1.01, "stable_charges": [2, 1, 0], "further_charges_may_be_stable": true, "transition_levels": [{"charges": "+2/+1", "above_valence_band_eV": 0.99, "below_conduction_band_eV": 0.02, "kind": "shallow donor"}, {"charges": "+1/0", "above_valence_band_eV": 1.01, "below_conduction_band_eV": 0.0, "kind": "shallow donor"}]}, "structure": {"cell": {"a": 8.758, "b": 7.67, "c": 7.291}, "sites": [["Cu", "2a", 0, 0.1577, 0], ["Hg", "4b", 0.2475, 0.3282, 0.4918], ["Al", "2a", 0, 0.8324, 0.4999], ["Te", "2a", 0, 0.1446, 0.6475], ["Te", "2a", 0, 0.8524, 0.1398], ["Te", "4b", 0.244, 0.3191, 0.1053]], "relaxed_in": "r²SCAN+rVV10", "starting_structure": "a calculated one from the Alexandria database"}, "ground_state": {"method": "r²SCAN+rVV10", "program": "our DFT code", "energy_above_hull_meV_per_atom": 7, "magnetic_order": "none"}, "notes_on_the_results": {"notes": ["VASP then ran HSE06 on two of the defect's structures and on the perfect cell, with the atoms held. Those are the states that were stable in r²SCAN or might become so, and the hybrid hasn't tested any other charge. The valence-band top is the perfect cell's highest level, moved by r²SCAN's step from its k-point to the true top, and the gap of 1.0 eV is HSE06's by our DFT code. These values leave out spin–orbit coupling, which narrows the ground state's gap by 0.19 eV.", "As the Fermi level rises through the gap, the defect's charge goes from +2 to +1, then 0. (+2/+1) is shallow: no deeper state of its electron was found, and a hydrogen-like model with a calculated band mass of 0.086 free-electron masses binds it by roughly 0.022 eV. (+1/0) is shallow: no deeper state of its electron was found, and a hydrogen-like model with a calculated band mass of 0.086 free-electron masses binds it by under 0.01 eV. No negative state was found to be stable in the gap.", "Counting from the valence-band top, the study from r²SCAN+rVV10's energies, in the same gap, has (+2/+1) shallow, about 0.022 eV from the conduction-band bottom by a hydrogen-like model; (+1/0) shallow, under 0.01 eV from the conduction-band bottom by a hydrogen-like model.", "At a charge of +2, it has 4 Te at 2.62 to 2.66 Å, where Cu had 4 Te at 2.55 to 2.59 Å.", "In HSE06 some of the charge is in a band at a charge of +1, so that state is left out.", "No run was made at a negative charge, since the search stops where PBEsol shows no level of the defect's own for more electrons, so such a state isn't ruled out.", "These further numbers aren't settled. A state at a charge of +1 isn't counted, since some of the charge is in a band. If it is counted, then by HSE06's own states, at +2 and +1, (+2/+1) lies 0.37 eV inside the conduction band. The energy of so spread an electron depends on the cell. At its one k-point, the perfect crystal's lowest empty level lies 0.78 eV above the conduction-band bottom, and the electron gains up to 0.09 eV by exchange with itself."], "on_the_method": {"known_error": "This sort of defect wasn't checked systematically, but donors' levels deeper than 0.1 eV were 0.3 eV from measured ones on average, and anion vacancies' 0.5 eV."}}, "run_times": {"this_property": ["Our DFT code, r²SCAN single point, 2 runs (16 atoms): 10 s (24 k-points) and 51 s (96 k-points) on 4 vCPUs.", "Our DFT code, r²SCAN single point with band energies, 2 runs (16 atoms): 12 s (54 k-points, bands at 4 k-points) and 19 s (48 k-points, bands at 74 k-points) on 16 vCPUs (Intel Xeon).", "Our DFT code, r²SCAN single point with band energies (16 atoms, 48 k-points, bands at 4 k-points): 52 s on 4 vCPUs (Intel Xeon Platinum 8488C).", "Our DFT code, HSE06 single point with band energies (16 atoms, 36 k-points, bands at 1 k-point): 3.7 min on 32 vCPUs (Intel Xeon).", "Our DFT code, HSE06 single point (16 atoms, 36 k-points): 1.9 min on 32 vCPUs (Intel Xeon).", "Our DFT code, r²SCAN DFPT permittivity and Born charges with their ground state (16 atoms, 3×3×3 k-mesh): 8.8 min on 16 vCPUs (AMD EPYC).", "Our DFT code, r²SCAN DFPT Γ-point phonons with their ground state (16 atoms, 3×3×3 k-mesh): 1.7 h on 16 vCPUs (AMD EPYC).", "pydefect, finite-size charge corrections, 8 runs: 2 to 3 s each on 4 vCPUs, summing to 18 s.", "Its runs, timed or not, include those on the perfect crystal, and the semilocal search for the defect's structures."]}}